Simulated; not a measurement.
{"material": "A free film of monoclinic (P2₁/c) HfO2 with (-111) faces, 6 layers of cations thick, at its crystal's own lattice, with 2 × (H2O taken up) on each face of the cell, doped with 1 × (2 Gd for Hf and 1 O vacancy) in the cell", "series": ["A free film of monoclinic (P2₁/c) HfO2 with (-111) faces, 6 layers of cations thick, at its crystal's own lattice, with both faces ended alike, doped with 1 × (2 Gd for Hf and 1 O vacancy) in the cell. What changes is the ending.", "A free film of monoclinic (P2₁/c) HfO2 with (-111) faces, 6 layers of cations thick, at its crystal's own lattice, with 2 × (H2O taken up) on each face of the cell, doped with 1 × (a dopant's neutral group) in the cell. What changes is the dopant.", "A free film of a compound in the phase monoclinic (P2₁/c) with (-111) faces, 6 layers of cations thick, at its crystal's own lattice, with 2 × (H2O taken up) on each face of the cell, doped with 1 × (2 Gd for the host's cation and 1 O vacancy) in the cell. What changes is the compound.", "A free film of HfO2, 6 layers of cations thick, with 4 in each, at its crystal's own lattice, with 2 × (H2O taken up) on each face of the cell, doped with 1 × (2 Gd for Hf and 1 O vacancy) in the cell. What changes is the phase and its face."], "method": "Plane-wave PAW DFT in VASP 6.6.1, with static nuclei and a 600 eV cutoff, on a neutral periodic film of Hf22Gd2O51H8 with 14 Å of vacuum and a dipole correction. It was cut from the crystal's r²SCAN+rVV10 structure (indexed on a cell of 5.087, 5.183 and 5.249 Å at 90.0°, 99.3° and 90.0°), with a face of 6.693 × 7.262 Å at 63.7°. The 4f shell of Gd is held in the core. Energies are on a 1×2 k-mesh that is shifted off Γ. Levels are on a 2×2 one with Γ, which can miss a band's edge, and so are HSE06's energies, as differences from r²SCAN+rVV10's. One-shot HSE06 is HSE06's energy and levels on r²SCAN+rVV10's orbitals, without self-consistency. There is no vibrational energy, substrate or electrode. The cell has 24 cation sites, 4 in each layer, so the dopants aren't dilute. At each depth the learned potential PET-MAD, with an electrostatic term of ours, searched their sites and surroundings, from the undoped film's r²SCAN+rVV10 structure. The dopants stay in the named layers of cations, or for an anion beside them, and anything that only balances their charge may lie about a layer further. The middle is only 2 layers under a face's, so it isn't the bulk. It is both central layers, which dopants may share, so the sign of the vacuum's step there can depend on which the search took. The faces' water and hydroxyls start as in the undoped film. Their protons may move, and their O may be replaced or taken, but they weren't otherwise searched again. A vacancy is the undoped film's site that ends empty, so one at an adsorbed water's or hydroxyl's place means that this has filled the vacancy in the lattice. r²SCAN+rVV10 relaxed the lowest few, with every atom free and steps from PET-MAD, and the other functionals' values are single points on the lowest that keeps the phase, or failing that the lowest. For the solution energy the undoped film takes up 2 cations of bixbyite Gd2O3 and gives off 2 cations of monoclinic HfO2. By our own mark, a doped film keeps its phase if the bonds of the half of its cations that lie furthest from the dopants are, as vectors, within 0.16 Å of the undoped film's on average.", "known_errors": ["r²SCAN+rVV10's segregation energies, against 4 estimated from annealed surfaces (Y in ZrO2 and Al2O3, Ca in MgO and Mg in Al2O3): 143% off on average (our mark is 50%), and 3 are too large in size; 4 of 4 have the right sign. This missed our marks. Their trends across dopants, and the solution energies, are unchecked.", "The crystals' ionisation energies in HSE06, one-shot or self-consistent, against 9 from photoemission on oxides and GaN: 7% off on average (our mark is 10%), and 3 are too large in size; the changes between them are 71% off (mark 50%), and 24 of 27 go the right way. This missed our marks.", "A search with twice the effort, from another seed, found a lower form, by over 0.05 eV a cell, in 3 of 35 of the dopants' depths that keep their phase. The largest gain was 1.05 eV a cell, or 70% of their mean solution energy.", "With hydrogen on the faces, the levels depend on which of several nearly tied arrangements is lowest. In 33 of our first 94 watered films with several forms, those within 0.1 eV of each other differed by over 0.5 eV in the vacuum's step, and by up to 1.9 eV, or 30% of an ionisation energy.", "In PBEsol, Quantum ESPRESSO's energies for each area differ from VASP's by 1.1% on average, in 82 of our bare films.", "On average over the 348 of our bare HfO2 films that had both, one-shot HSE06 differs from self-consistent HSE06 by 0.3% in the energy for each area, +0.05 eV (+0.6%) in the ionisation energy and +0.13 eV (+2.5%) in the gap.", "Another code, our DFT code, with its own PAW files, puts the polar, antipolar and tetragonal crystals' r²SCAN+rVV10 energies over the monoclinic's within 2.1 meV per cation of VASP's, and within 3.5%.", "A dopant's own empty level may be further off. One-shot gaps are wider than self-consistent ones by 10% in TiO2, 32% in CeO2, and within 5% of them in our other compounds that had both.", "A doped film often has several nearly tied forms, and which is lowest can change the vacuum's step by 1 eV, or as much as its whole size."], "thickness_at_the_crystal's_density_nm": 1.88, "segregation_energy_eV_per_Gd": {"about": "The film's energy with the dopants there, over that with them in its middle.", "in the top layer": {"r²SCAN+rVV10": -1.027, "r²SCAN": -1.008, "PBEsol": -0.931, "LDA": -0.946, "one-shot HSE06": -0.986, "methods_agree_on_the_sign": "yes"}, "in the second layer": {"r²SCAN+rVV10": -0.273, "r²SCAN": -0.275, "PBEsol": -0.28, "LDA": -0.301, "one-shot HSE06": -0.27, "methods_agree_on_the_sign": "yes"}}, "about_the_edges": "Against the vacuum beside each face. The film's own edges are its last filled and first empty levels, wherever in the film they lie.", "the_undoped_film's_own_edges_eV": {"r²SCAN+rVV10": {"top": {"ionisation_energy": 6.5, "electron_affinity": 1.89}, "bottom": {"ionisation_energy": 6.51, "electron_affinity": 1.89}, "gap": 4.61}, "one-shot HSE06": {"top": {"ionisation_energy": 7.24, "electron_affinity": 1.43}, "bottom": {"ionisation_energy": 7.24, "electron_affinity": 1.43}, "gap": 5.81}}, "about_the_sites": "Coordinations are Hoppe's effective ones, with their weighted bond lengths, and charges are Bader's. A vacancy's place is the undoped film's O site that is left over when the others are paired with the doped film's anions. Those often move so that two or more sites share the vacancy, and another of them, a few Å away, could then as well have been given.", "with_the_dopants": {"in the top layer": {"search": "PET-MAD relaxed 1572 starts, of which 0 left the phase, and r²SCAN+rVV10 relaxed 5. Of PET-MAD's starts, 3 came from the forms that like dopants or hosts take. The others ended +0.06, +0.07, +0.14 and +0.15 eV from this one.", "r²SCAN+rVV10_change_in_the_bonds_far_from_them_A": 0.0, "that_change_in_each_layer_from_the_top_A": [0.39, 0.07, 0.02, 0.01, 0.0, 0.0], "solution_energy_eV_per_Gd": {"r²SCAN+rVV10": -0.215, "r²SCAN": -0.179, "PBEsol": -0.179, "LDA": -0.255, "one-shot HSE06": -0.188, "methods_agree_on_the_sign": "yes"}, "change_from_the_undoped_film_in_the_top's_vacuum_over_the_bottom's_eV": {"r²SCAN+rVV10": -1.48, "r²SCAN": -1.49, "PBEsol": -1.43, "LDA": -1.44}, "the_film's_own_edges_eV": {"r²SCAN+rVV10": {"top": {"ionisation_energy": 5.07, "electron_affinity": 0.78}, "bottom": {"ionisation_energy": 6.55, "electron_affinity": 2.26}, "gap": 4.29}, "one-shot HSE06": {"top": {"ionisation_energy": 5.81, "electron_affinity": 0.76}, "bottom": {"ionisation_energy": 7.29, "electron_affinity": 2.24}, "gap": 5.05}}, "r²SCAN+rVV10_sites": [{"what": "Gd", "depth_under_the_top_layer_A": -0.27, "coordination": 6.2, "bond_A": 2.301, "bader_charge_e": 2.1}, {"what": "Gd", "depth_under_the_top_layer_A": -0.44, "distances_to_those_before_A": [3.6], "coordination": 5.8, "bond_A": 2.271, "bader_charge_e": 2.12}, {"what": "O vacancy", "depth_under_the_top_layer_A": -1.95, "distances_to_those_before_A": [3.75, 3.84]}]}, "in the second layer": {"search": "PET-MAD relaxed 1362 starts, of which 0 left the phase, and r²SCAN+rVV10 relaxed 5. Of PET-MAD's starts, 2 came from the forms that like dopants or hosts take. The others ended +0.03, +0.26, +0.27 and +0.32 eV from this one.", "r²SCAN+rVV10_change_in_the_bonds_far_from_them_A": 0.05, "that_change_in_each_layer_from_the_top_A": [0.49, 0.48, 0.19, 0.09, 0.04, 0.03], "solution_energy_eV_per_Gd": {"r²SCAN+rVV10": 0.539, "r²SCAN": 0.555, "PBEsol": 0.472, "LDA": 0.391, "one-shot HSE06": 0.528, "methods_agree_on_the_sign": "yes"}, "change_from_the_undoped_film_in_the_top's_vacuum_over_the_bottom's_eV": {"r²SCAN+rVV10": -0.35, "r²SCAN": -0.35, "PBEsol": -0.36, "LDA": -0.36}, "the_film's_own_edges_eV": {"r²SCAN+rVV10": {"top": {"ionisation_energy": 6.17, "electron_affinity": 1.55}, "bottom": {"ionisation_energy": 6.52, "electron_affinity": 1.9}, "gap": 4.62}, "one-shot HSE06": {"top": {"ionisation_energy": 6.91, "electron_affinity": 1.11}, "bottom": {"ionisation_energy": 7.26, "electron_affinity": 1.46}, "gap": 5.8}}, "r²SCAN+rVV10_sites": [{"what": "Gd", "depth_under_the_top_layer_A": 3.08, "coordination": 7.2, "bond_A": 2.334, "bader_charge_e": 2.12}, {"what": "Gd", "depth_under_the_top_layer_A": 2.74, "distances_to_those_before_A": [3.67], "coordination": 6.7, "bond_A": 2.308, "bader_charge_e": 2.11}, {"what": "O vacancy", "depth_under_the_top_layer_A": 1.28, "distances_to_those_before_A": [3.69, 3.43]}]}, "in the middle": {"search": "PET-MAD relaxed 802 starts, of which 3 left the phase, and r²SCAN+rVV10 relaxed 3. Of PET-MAD's starts, 6 came from the forms that like dopants or hosts take. The others ended +0.00 and +0.02 eV from this one.", "r²SCAN+rVV10_change_in_the_bonds_far_from_them_A": 0.05, "that_change_in_each_layer_from_the_top_A": [0.11, 0.22, 0.5, 0.07, 0.02, 0.02], "solution_energy_eV_per_Gd": {"r²SCAN+rVV10": 0.811, "r²SCAN": 0.83, "PBEsol": 0.752, "LDA": 0.691, "one-shot HSE06": 0.798, "methods_agree_on_the_sign": "yes"}, "change_from_the_undoped_film_in_the_top's_vacuum_over_the_bottom's_eV": {"r²SCAN+rVV10": -0.56, "r²SCAN": -0.56, "PBEsol": -0.5, "LDA": -0.5}, "the_film's_own_edges_eV": {"r²SCAN+rVV10": {"top": {"ionisation_energy": 6.02, "electron_affinity": 2.03}, "bottom": {"ionisation_energy": 6.58, "electron_affinity": 2.6}, "gap": 3.99}, "one-shot HSE06": {"top": {"ionisation_energy": 6.76, "electron_affinity": 1.64}, "bottom": {"ionisation_energy": 7.32, "electron_affinity": 2.2}, "gap": 5.12}}, "r²SCAN+rVV10_sites": [{"what": "Gd", "depth_under_the_top_layer_A": 6.56, "coordination": 6.8, "bond_A": 2.302, "bader_charge_e": 2.11}, {"what": "Gd", "depth_under_the_top_layer_A": 6.36, "distances_to_those_before_A": [3.57], "coordination": 6.1, "bond_A": 2.266, "bader_charge_e": 2.11}, {"what": "O vacancy", "depth_under_the_top_layer_A": 6.09, "distances_to_those_before_A": [3.65, 1.88]}]}}, "r²SCAN+rVV10_structure_with_the_dopants_in_the_top_layer": {"cell_A": [[6.693, 0.0, 0.0], [3.221, 6.509, 0.0], [0.0, 0.0, 35.5]], "fractional_positions": {"H": "0.6321 0.4424 0.8025; 0.6781 0.5877 0.7752; 0.5274 0.9308 0.7702; 0.0544 0.2383 0.7646; 0.0140 0.5165 0.2194; 0.4911 0.1720 0.2032; 0.7462 0.0196 0.2018; 0.1852 0.1109 0.1975", "O": "0.7405 0.4423 0.7847; 0.5366 0.8183 0.7548; 0.1214 0.1766 0.7408; 0.3432 0.4895 0.7393; 0.8475 0.9675 0.7380; 0.8332 0.5269 0.7128; 0.4865 0.1587 0.6925; 0.0576 0.6911 0.6844; 0.4315 0.8077 0.6787; 0.8120 0.2115 0.6599; 0.1578 0.3425 0.6475; 0.7211 0.8664 0.6411; 0.4034 0.5117 0.6306; 0.1283 0.8868 0.6163; 0.8077 0.5353 0.6050; 0.3670 0.0608 0.5997; 0.7239 0.1848 0.5886; 0.1125 0.5789 0.5692; 0.4667 0.7066 0.5594; 0.0245 0.2319 0.5533; 0.7092 0.8792 0.5420; 0.4315 0.2534 0.5285; 0.1136 0.9008 0.5167; 0.6728 0.4261 0.5103; 0.0279 0.5518 0.4998; 0.4153 0.9493 0.4818; 0.7705 0.0749 0.4709; 0.3305 0.5985 0.4647; 0.0127 0.2459 0.4527; 0.7356 0.6213 0.4400; 0.4185 0.2684 0.4276; 0.9771 0.7937 0.4223; 0.3344 0.9160 0.4122; 0.7168 0.3220 0.3923; 0.0739 0.4438 0.3822; 0.6330 0.9669 0.3766; 0.3173 0.6132 0.3631; 0.0402 0.9900 0.3533; 0.7203 0.6382 0.3390; 0.2784 0.1638 0.3334; 0.6478 0.2701 0.3225; 0.0148 0.6955 0.3046; 0.3764 0.8198 0.2955; 0.9342 0.3431 0.2872; 0.6131 0.9817 0.2697; 0.3417 0.3645 0.2669; 0.0330 0.9981 0.2519; 0.5719 0.5413 0.2472; 0.9579 0.6493 0.2318; 0.2512 0.1783 0.2129; 0.6459 0.1643 0.2044", "Gd": "0.2158 0.8250 0.7261; 0.7050 0.2941 0.7211", "Hf": "0.1703 0.3912 0.7055; 0.7137 0.8323 0.7017; 0.5282 0.1995 0.6334; 0.0470 0.6511 0.6245; 0.4811 0.7524 0.6219; 0.0018 0.1993 0.6142; 0.8275 0.5670 0.5445; 0.3530 0.0149 0.5380; 0.7860 0.1182 0.5324; 0.3123 0.5652 0.5249; 0.1326 0.9346 0.4565; 0.6578 0.3823 0.4485; 0.0907 0.4849 0.4439; 0.6147 0.9330 0.4370; 0.4377 0.3027 0.3671; 0.9604 0.7510 0.3610; 0.3927 0.8563 0.3560; 0.9197 0.3005 0.3476; 0.7302 0.6765 0.2791; 0.2553 0.1253 0.2706; 0.6975 0.2295 0.2653; 0.2213 0.6768 0.2629"}}, "run_times": ["a crystal's r²SCAN+rVV10 relaxation in VASP, with steps from PET-MAD (12 atoms): 473 s on 16 vCPUs (AMD EPYC).", "a search of the faces with the learned potential PET-MAD, 4 runs (72 to 84 atoms): 205 to 496 s each on 16 vCPUs (AMD EPYC).", "a film's r²SCAN+rVV10 relaxation in VASP, with steps from PET-MAD, 17 runs (72 to 84 atoms): 1,041 to 2,068 s each on 16 vCPUs (AMD EPYC, Intel Xeon).", "a search of the dopants' sites with the learned potential PET-MAD, 16 runs (83 atoms): 249 to 1,914 s each on 32 vCPUs (AMD EPYC, Intel Xeon).", "a search of the dopants' sites with the learned potential PET-MAD, 3 runs (83 atoms): 148 to 251 s each on 8 vCPUs (AMD EPYC).", "a film's single points in VASP, in r²SCAN+rVV10, r²SCAN, PBEsol and the LDA, with Bader's charges by critic2, 4 runs (83 to 84 atoms): 1,302 to 2,065 s each on 16 vCPUs (AMD EPYC, Intel Xeon).", "a film's one-shot HSE06 single point in VASP, after one in r²SCAN+rVV10, 4 runs (83 to 84 atoms): 1,444 to 2,069 s each on 32 vCPUs (AMD EPYC, Intel Xeon).", "a crystal's single points in VASP, in r²SCAN+rVV10, r²SCAN, PBEsol and the LDA, with Bader's charges by critic2 (12 atoms): 213 s on 8 vCPUs (AMD EPYC).", "a crystal's one-shot HSE06 single point in VASP, after one in r²SCAN+rVV10, 2 runs (12 atoms): 135 to 283 s each on 8 vCPUs (AMD EPYC).", "a crystal's r²SCAN+rVV10 relaxation in VASP, with steps from PET-MAD (40 atoms): 1,020 s on 32 vCPUs (Intel Xeon).", "a crystal's single points in VASP, in r²SCAN+rVV10, r²SCAN, PBEsol and the LDA, with Bader's charges by critic2 (40 atoms): 700 s on 32 vCPUs (AMD EPYC).", "a crystal's one-shot HSE06 single point in VASP, after one in r²SCAN+rVV10 (40 atoms): 790 s on 16 vCPUs (AMD EPYC).", "a crystal's single points in VASP, in r²SCAN+rVV10, r²SCAN, PBEsol and the LDA, with Bader's charges by critic2 (12 atoms): 176 s on 16 vCPUs (AMD EPYC)."]}